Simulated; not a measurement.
{"formula": "GaAlN2", "space_group": "P-4m2", "property": "second-order optical susceptibility", "method": {"name": "r²SCAN perturbation theory to third order, for the electrons at low frequency with the ions held", "program": "The DFT code, with our own scripts for the figures over directions", "known_error": "In our tests on 17 crystals with gaps over 1.5 eV in r²SCAN, a main entry was typically 15% from the one measured with infrared light and at worst 3 times it, in NaNO₂, and small entries were far rougher."}, "notes": ["The response has local fields but no excitons, and keeps r²SCAN's own gap, which is about 3.4 eV on its k-mesh, though a mesh can miss the band edges.", "d is half of χ⁽²⁾, in Voigt's notation with x, y and z along a, b and c. Symmetry, and Kleinman's at low frequency, gives the entries that aren't listed, and all change sign in the inverted crystal.", "A powder's d is Kurtz and Perry's root mean square over orientations, which ignores phase matching. The largest d is a size, without its sign.", "Miller's ratio is the powder's d over the cube of the mean linear susceptibility.", "A direction in square brackets is a lattice vector's.", "The remaining notes are on the crystal's structure and ground state.", "The gap in r²SCAN is typically 20 to 30% too narrow, by our tests."], "caution": "The crystal's structure or ground state is in some doubt; see the notes after the results.", "structure": {"cell": {"a": 3.139, "c": 4.423}, "sites": [["Ga", "1a", 0, 0, 0], ["Al", "1c", 0.5, 0.5, 0.5], ["N", "2g", 0, 0.5, 0.2609]], "relaxed_in": "r²SCAN", "starting_structure": "a calculated one from the Open Quantum Materials Database"}, "values": {"powder_d_pm_per_V": 1.85, "largest_d_with_pump_and_harmonic_polarised_alike_pm_per_V": 2.53, "light_polarised_for_that_d": "along [201]", "d_pm_per_V": {"d31": -2.19}, "refractive_indices_for_light_polarised": {"across c": 2.194, "along c": 2.188}, "miller_ratio_pm_per_V": 0.034}, "ground_state": {"method": "r²SCAN", "program": "dft", "energy_above_hull_meV_per_atom": 16, "magnetic_order": "none"}, "notes_on_the_results": {"notes": ["The remaining notes are on the crystal's structure and ground state.", "Another structure of this formula, one from the Materials Project in space group P3m1, lies 8 meV per atom below the crystal."]}, "run_times": {"this_property": ["r²SCAN DFPT Raman tensors and χ⁽²⁾ with their ground state (4 atoms, 100 k-points, 700-point k-mesh for the density and further k-points of its own for the field's response): 18 s on 16 vCPUs (AMD EPYC)."]}}